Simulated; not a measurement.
{"material": "amorphous NbTaO₅ on 4H-SiC", "family": "amorphous insulators on GaN and silicon carbide", "design": {"channel": "4H-SiC", "host": "Nb", "guest": "Ta", "share": 0.5, "nitrogen": 0}, "what": "one periodic stack of amorphous NbTaO₅ and 4H-SiC(0001), with two interfaces", "formula": "Nb13Ta13C120H24O77Si120", "method": "Quenched from the melt with the learned potential PET-MAD, and partly relaxed in r²SCAN with the channel's inner planes held. The barriers use this stack's line-up, HSE06 edges for the channel, and dielectric-dependent PBE0 edges for the vibrating glass. The channel is two mirrored halves, whose backs are capped with hydrogen and face each other across a gap.", "check_against_measurements": {"summary": "Barriers for holes were compared with 18 photoemission values from three groups, mostly of simple oxides on GaN. A change of insulator within one group's values was 0.63 eV off, against 1.03 eV for predicting no change, but among the metal oxides alone it was hardly better than predicting no change. Barriers for electrons failed the same check (1.6 eV off, no better than no change), and oxynitrides, the interface's own dipole and the other properties are unchecked.", "properties": {"barrier for holes": {"bar": "missed, with an error in a change of 0.63 eV, where 0.5 was allowed and predicting no change gives 1.03", "least_change_taken_as_resolved": "0.65 eV"}}, "failed": {"barrier for electrons": "an error in a change of 1.63 eV, against a bar of 0.50 and 1.60 for predicting no change"}}, "known_limit": "Against 12 measured cases on GaN and SiC, ten of this method's conduction edges were within about 0.8 eV, as often high as low. MgO's was about 3 eV too low, and that of an oxide of Al and Ti 1.5 eV too high. So a change in the barrier for electrons between insulators was no better than predicting none.", "caveats": ["By our own rule, a cell is partly crystallised if its cations' strongest Bragg peak is over half a perfect crystal's. Glassy ones have 0.15 to 0.4 of it, and some lie between.", "The hybrid's gaps of these glasses can miss those of real films by about 2 eV either way. Silica's is 9.9 eV against a measured 8.9 (Afanas'ev and Stesmans, 2000), and MgO's barriers on GaN are 2.3 eV for holes and 0.1 for electrons, against a measured 1.2 and 2.8 (Supardan and colleagues, 2019)."], "quench_ps": 13.8, "partly_crystallised": false, "strongest_bragg_peak_of_the_cations": 0.294, "barriers_ev": {"electrons": 0.143, "holes": 1.807}, "r2scan_gap_at_one_k_point_ev": 2.282, "largest_force_left_ev_angstrom": 0.05, "structure_from_learned_potential": {"lattice_angstrom": [[9.228, 5.328, 0.0], [-9.228, 5.328, 0.0], [0.0, 0.0, 46.235]], "sites_fractional": [["Si", 0.9997, 0.5019, 0.5913], ["Si", 0.1686, 0.8361, 0.5908], ["Si", 0.003, 0.9989, 0.5919], ["Si", 0.1675, 0.3405, 0.5919], ["Si", 0.331, 0.668, 0.5908], ["Si", 0.3323, 0.1736, 0.5932], ["Si", 0.4982, 0.5041, 0.5933], ["Si", 0.6636, 0.8334, 0.5923], ["Si", 0.4948, 0.0008, 0.594], ["Si", 0.6656, 0.3314, 0.5947], ["Si", 0.837, 0.6727, 0.5932], ["Si", 0.8411, 0.1655, 0.5954], ["C", 0.1659, 0.6682, 0.5778], ["C", 0.3338, 0.0066, 0.5791], ["C", 0.166, 0.1711, 0.5792], ["C", 0.3342, 0.5032, 0.5778], ["C", 0.4982, 0.8364, 0.579], ["C", 0.502, 0.337, 0.5803], ["C", 0.667, 0.668, 0.5797], ["C", 0.8338, 0.9986, 0.5798], ["C", 0.6692, 0.1654, 0.5817], ["C", 0.8304, 0.5004, 0.5804], ["C", 0.0018, 0.8338, 0.5777], ["C", 0.9985, 0.3337, 0.579], ["Si", 0.1665, 0.6668, 0.5376], ["Si", 0.3337, 0.0017, 0.5383], ["Si", 0.1667, 0.1674, 0.5384], ["Si", 0.3336, 0.5004, 0.5378], ["Si", 0.4997, 0.8342, 0.5383], ["Si", 0.5006, 0.334, 0.5389], ["Si", 0.6666, 0.6667, 0.5386], ["Si", 0.8332, 0.9999, 0.5387], ["Si", 0.6674, 0.1663, 0.5395], ["Si", 0.8321, 0.4998, 0.5388], ["Si", 0.0001, 0.8332, 0.5377], ["Si", 0.9993, 0.3328, 0.5383], ["C", 0.1667, 0.5, 0.5248], ["C", 0.3333, 0.8333, 0.5248], ["C", 0.1667, 1.0, 0.5248], ["C", 0.3333, 0.3333, 0.5248], ["C", 0.5, 0.6667, 0.5248], ["C", 0.5, 0.1667, 0.5248], ["C", 0.6667, 0.5, 0.5248], ["C", 0.8333, 0.8333, 0.5248], ["C", 0.6667, 1.0, 0.5248], ["C", 0.8333, 0.3333, 0.5248], ["C", 0.0, 0.6667, 0.5248], ["C", 0.0, 0.1667, 0.5248], ["Si", 0.1667, 0.5, 0.4838], ["Si", 0.3333, 0.8333, 0.4838], ["Si", 0.1667, 1.0, 0.4838], ["Si", 0.3333, 0.3333, 0.4838], ["Si", 0.5, 0.6667, 0.4838], ["Si", 0.5, 0.1667, 0.4838], ["Si", 0.6667, 0.5, 0.4838], ["Si", 0.8333, 0.8333, 0.4838], ["Si", 0.6667, 1.0, 0.4838], ["Si", 0.8333, 0.3333, 0.4838], ["Si", 0.0, 0.6667, 0.4838], ["Si", 0.0, 0.1667, 0.4838], ["C", 0.1667, 0.6667, 0.4702], ["C", 0.3333, 0.0, 0.4702], ["C", 0.1667, 0.1667, 0.4702], ["C", 0.3333, 0.5, 0.4702], ["C", 0.5, 0.8333, 0.4702], ["C", 0.5, 0.3333, 0.4702], ["C", 0.6667, 0.6667, 0.4702], ["C", 0.8333, 0.0, 0.4702], ["C", 0.6667, 0.1667, 0.4702], ["C", 0.8333, 0.5, 0.4702], ["C", 0.0, 0.8333, 0.4702], ["C", 0.0, 0.3333, 0.4702], ["Si", 0.1667, 0.6667, 0.4293], ["Si", 0.3333, 0.0, 0.4293], ["Si", 0.1667, 0.1667, 0.4293], ["Si", 0.3333, 0.5, 0.4293], ["Si", 0.5, 0.8333, 0.4293], ["Si", 0.5, 0.3333, 0.4293], ["Si", 0.6667, 0.6667, 0.4293], ["Si", 0.8333, 0.0, 0.4293], ["Si", 0.6667, 0.1667, 0.4293], ["Si", 0.8333, 0.5, 0.4293], ["Si", 0.0, 0.8333, 0.4293], ["Si", 0.0, 0.3333, 0.4293], ["C", 1.0, 0.5, 0.4158], ["C", 0.1667, 0.8333, 0.4158], ["C", 0.0, 0.0, 0.4158], ["C", 0.1667, 0.3333, 0.4158], ["C", 0.3333, 0.6667, 0.4158], ["C", 0.3333, 0.1667, 0.4158], ["C", 0.5, 0.5, 0.4158], ["C", 0.6667, 0.8333, 0.4158], ["C", 0.5, 1.0, 0.4158], ["C", 0.6667, 0.3333, 0.4158], ["C", 0.8333, 0.6667, 0.4158], ["C", 0.8333, 0.1667, 0.4158], ["Si", 1.0, 0.5, 0.3749], ["Si", 0.1667, 0.8333, 0.3749], ["Si", 0.0, 0.0, 0.3749], ["Si", 0.1667, 0.3333, 0.3749], ["Si", 0.3333, 0.6667, 0.3749], ["Si", 0.3333, 0.1667, 0.3749], ["Si", 0.5, 0.5, 0.3749], ["Si", 0.6667, 0.8333, 0.3749], ["Si", 0.5, 1.0, 0.3749], ["Si", 0.6667, 0.3333, 0.3749], ["Si", 0.8333, 0.6667, 0.3749], ["Si", 0.8333, 0.1667, 0.3749], ["C", 0.1667, 0.6667, 0.3612], ["C", 0.3333, 0.0, 0.3612], ["C", 0.1667, 0.1667, 0.3612], ["C", 0.3333, 0.5, 0.3612], ["C", 0.5, 0.8333, 0.3612], ["C", 0.5, 0.3333, 0.3612], ["C", 0.6667, 0.6667, 0.3612], ["C", 0.8333, 0.0, 0.3612], ["C", 0.6667, 0.1667, 0.3612], ["C", 0.8333, 0.5, 0.3612], ["C", 0.0, 0.8333, 0.3612], ["C", 0.0, 0.3333, 0.3612], ["H", 0.1667, 0.6667, 0.3381], ["H", 0.3333, 0.0, 0.3381], ["H", 0.1667, 0.1667, 0.3381], ["H", 0.3333, 0.5, 0.3381], ["H", 0.5, 0.8333, 0.3381], ["H", 0.5, 0.3333, 0.3381], ["H", 0.6667, 0.6667, 0.3381], ["H", 0.8333, 0.0, 0.3381], ["H", 0.6667, 0.1667, 0.3381], ["H", 0.8333, 0.5, 0.3381], ["H", 0.0, 0.8333, 0.3381], ["H", 0.0, 0.3333, 0.3381], ["Si", 0.9999, 0.5021, 0.0], ["Si", 0.1691, 0.8328, 0.9995], ["Si", 0.0002, 0.0009, 0.001], ["Si", 0.1692, 0.3344, 0.0004], ["Si", 0.3299, 0.6642, 0.0], ["Si", 0.3295, 0.1685, 0.9992], ["Si", 0.4996, 0.5041, 0.9994], ["Si", 0.6689, 0.8464, 0.9981], ["Si", 0.5004, 0.0051, 0.0004], ["Si", 0.6697, 0.3353, 1.0], ["Si", 0.8316, 0.664, 0.9986], ["Si", 0.8394, 0.1711, 0.0027], ["C", 0.1667, 0.667, 0.014], ["C", 0.3331, 0.0027, 0.0129], ["C", 0.1656, 0.1676, 0.0146], ["C", 0.3341, 0.5015, 0.014], ["C", 0.4973, 0.8347, 0.0125], ["C", 0.5007, 0.3357, 0.0122], ["C", 0.668, 0.6734, 0.0113], ["C", 0.835, 0.0018, 0.0147], ["C", 0.6682, 0.1686, 0.0142], ["C", 0.8335, 0.5013, 0.014], ["C", 0.9998, 0.8316, 0.0123], ["C", 0.0047, 0.3387, 0.014], ["Si", 0.1667, 0.6667, 0.0545], ["Si", 0.3331, 0.0005, 0.0541], ["Si", 0.1665, 0.167, 0.0547], ["Si", 0.3335, 0.5002, 0.0546], ["Si", 0.4995, 0.8333, 0.054], ["Si", 0.5, 0.3338, 0.0538], ["Si", 0.6671, 0.6683, 0.0535], ["Si", 0.8334, 0.9997, 0.0549], ["Si", 0.6666, 0.1671, 0.0548], ["Si", 0.8334, 0.5004, 0.0545], ["Si", 0.9998, 0.8325, 0.0539], ["Si", 0.0012, 0.3347, 0.0547], ["C", 0.1667, 0.5, 0.068], ["C", 0.3333, 0.8333, 0.068], ["C", 0.1667, 1.0, 0.068], ["C", 0.3333, 0.3333, 0.068], ["C", 0.5, 0.6667, 0.068], ["C", 0.5, 0.1667, 0.068], ["C", 0.6667, 0.5, 0.068], ["C", 0.8333, 0.8333, 0.068], ["C", 0.6667, 1.0, 0.068], ["C", 0.8333, 0.3333, 0.068], ["C", 0.0, 0.6667, 0.068], ["C", 0.0, 0.1667, 0.068], ["Si", 0.1667, 0.5, 0.1089], ["Si", 0.3333, 0.8333, 0.1089], ["Si", 0.1667, 1.0, 0.1089], ["Si", 0.3333, 0.3333, 0.1089], ["Si", 0.5, 0.6667, 0.1089], ["Si", 0.5, 0.1667, 0.1089], ["Si", 0.6667, 0.5, 0.1089], ["Si", 0.8333, 0.8333, 0.1089], ["Si", 0.6667, 1.0, 0.1089], ["Si", 0.8333, 0.3333, 0.1089], ["Si", 0.0, 0.6667, 0.1089], ["Si", 0.0, 0.1667, 0.1089], ["C", 0.1667, 0.6667, 0.1226], ["C", 0.3333, 0.0, 0.1226], ["C", 0.1667, 0.1667, 0.1226], ["C", 0.3333, 0.5, 0.1226], ["C", 0.5, 0.8333, 0.1226], ["C", 0.5, 0.3333, 0.1226], ["C", 0.6667, 0.6667, 0.1226], ["C", 0.8333, 0.0, 0.1226], ["C", 0.6667, 0.1667, 0.1226], ["C", 0.8333, 0.5, 0.1226], ["C", 0.0, 0.8333, 0.1226], ["C", 0.0, 0.3333, 0.1226], ["Si", 0.1667, 0.6667, 0.1634], ["Si", 0.3333, 0.0, 0.1634], ["Si", 0.1667, 0.1667, 0.1634], ["Si", 0.3333, 0.5, 0.1634], ["Si", 0.5, 0.8333, 0.1634], ["Si", 0.5, 0.3333, 0.1634], ["Si", 0.6667, 0.6667, 0.1634], ["Si", 0.8333, 0.0, 0.1634], ["Si", 0.6667, 0.1667, 0.1634], ["Si", 0.8333, 0.5, 0.1634], ["Si", 0.0, 0.8333, 0.1634], ["Si", 0.0, 0.3333, 0.1634], ["C", 1.0, 0.5, 0.1769], ["C", 0.1667, 0.8333, 0.1769], ["C", 0.0, 0.0, 0.1769], ["C", 0.1667, 0.3333, 0.1769], ["C", 0.3333, 0.6667, 0.1769], ["C", 0.3333, 0.1667, 0.1769], ["C", 0.5, 0.5, 0.1769], ["C", 0.6667, 0.8333, 0.1769], ["C", 0.5, 1.0, 0.1769], ["C", 0.6667, 0.3333, 0.1769], ["C", 0.8333, 0.6667, 0.1769], ["C", 0.8333, 0.1667, 0.1769], ["Si", 1.0, 0.5, 0.2178], ["Si", 0.1667, 0.8333, 0.2178], ["Si", 0.0, 0.0, 0.2178], ["Si", 0.1667, 0.3333, 0.2178], ["Si", 0.3333, 0.6667, 0.2178], ["Si", 0.3333, 0.1667, 0.2178], ["Si", 0.5, 0.5, 0.2178], ["Si", 0.6667, 0.8333, 0.2178], ["Si", 0.5, 1.0, 0.2178], ["Si", 0.6667, 0.3333, 0.2178], ["Si", 0.8333, 0.6667, 0.2178], ["Si", 0.8333, 0.1667, 0.2178], ["C", 0.1667, 0.6667, 0.2315], ["C", 0.3333, 0.0, 0.2315], ["C", 0.1667, 0.1667, 0.2315], ["C", 0.3333, 0.5, 0.2315], ["C", 0.5, 0.8333, 0.2315], ["C", 0.5, 0.3333, 0.2315], ["C", 0.6667, 0.6667, 0.2315], ["C", 0.8333, 0.0, 0.2315], ["C", 0.6667, 0.1667, 0.2315], ["C", 0.8333, 0.5, 0.2315], ["C", 0.0, 0.8333, 0.2315], ["C", 0.0, 0.3333, 0.2315], ["H", 0.1667, 0.6667, 0.2546], ["H", 0.3333, 0.0, 0.2546], ["H", 0.1667, 0.1667, 0.2546], ["H", 0.3333, 0.5, 0.2546], ["H", 0.5, 0.8333, 0.2546], ["H", 0.5, 0.3333, 0.2546], ["H", 0.6667, 0.6667, 0.2546], ["H", 0.8333, 0.0, 0.2546], ["H", 0.6667, 0.1667, 0.2546], ["H", 0.8333, 0.5, 0.2546], ["H", 0.0, 0.8333, 0.2546], ["H", 0.0, 0.3333, 0.2546], ["O", 0.8805, 0.9497, 0.674], ["O", 0.1638, 0.2092, 0.8177], ["Ta", 0.5226, 0.1787, 0.7683], ["O", 0.0027, 0.6378, 0.9189], ["O", 0.4057, 0.3619, 0.86], ["O", 0.1782, 0.6358, 0.7941], ["Nb", 0.6709, 0.5446, 0.697], ["O", 0.5664, 0.4991, 0.8055], ["O", 0.6316, 0.3042, 0.8499], ["O", 0.8646, 0.5463, 0.7693], ["Ta", 0.6151, 0.2183, 0.6676], ["O", 0.8745, 0.16, 0.6301], ["O", 0.3199, 0.4961, 0.8135], ["O", 0.8488, 0.1736, 0.9677], ["Nb", 0.3533, 0.6911, 0.818], ["Nb", 0.4954, 0.7025, 0.6552], ["O", 0.1361, 0.2086, 0.6729], ["O", 0.0121, 0.1833, 0.9195], ["O", 0.3282, 0.0793, 0.8561], ["O", 0.4517, 0.8296, 0.673], ["O", 0.3725, 0.0437, 0.7508], ["Ta", 0.9785, 0.1669, 0.8238], ["O", 0.6877, 0.3431, 0.9646], ["Nb", 0.7013, 0.5628, 0.772], ["O", 0.8965, 0.5345, 0.8247], ["O", 0.6048, 0.6677, 0.6812], ["Nb", 0.6852, 0.0663, 0.9435], ["O", 0.7585, 0.6438, 0.8513], ["O", 0.8131, 0.2731, 0.9206], ["O", 0.9747, 0.3397, 0.8143], ["Ta", 0.7163, 0.7692, 0.8297], ["O", 0.1826, 0.3339, 0.9649], ["O", 0.1789, 0.8385, 0.6259], ["O", 0.6741, 0.8938, 0.9641], ["O", 0.3098, 0.6429, 0.964], ["O", 0.0065, 0.3623, 0.6769], ["O", 0.55, 0.7669, 0.8096], ["O", 0.6494, 0.9623, 0.9101], ["O", 0.6406, 0.8208, 0.6276], ["O", 0.4803, 0.5103, 0.6286], ["Ta", 0.1411, 0.5153, 0.6554], ["O", 0.9993, 0.512, 0.9645], ["O", 0.8607, 0.9627, 0.8335], ["O", 0.5004, 0.1921, 0.9073], ["O", 0.3311, 0.1997, 0.6286], ["O", 0.1851, 0.0559, 0.9092], ["Ta", 0.361, 0.1966, 0.8888], ["O", 0.6119, 0.7741, 0.8643], ["O", 0.1792, 0.6871, 0.6733], ["O", 0.6818, 0.167, 0.7468], ["O", 0.3175, 0.5162, 0.6703], ["O", 0.91, 0.1408, 0.7148], ["O", 0.4157, 0.2059, 0.8042], ["Nb", 0.9202, 0.1481, 0.6721], ["Ta", 0.7812, 0.4772, 0.8599], ["O", 0.3138, 0.3305, 0.9162], ["O", 0.0113, 0.5066, 0.6262], ["O", 0.8208, 0.6371, 0.963], ["Nb", 0.4744, 0.0678, 0.8325], ["O", 0.9849, 0.2246, 0.864], ["O", 0.6841, 0.6226, 0.7337], ["Nb", 0.349, 0.4998, 0.9356], ["O", 0.8561, 0.6969, 0.628], ["Nb", 0.1417, 0.1438, 0.9394], ["O", 0.3043, 0.1627, 0.9646], ["O", 0.5696, 0.3686, 0.7565], ["O", 0.4588, 0.6485, 0.912], ["O", 0.6573, 0.314, 0.6306], ["O", 0.3238, 0.8002, 0.9108], ["O", 0.724, 0.1347, 0.6749], ["Ta", 0.4922, 0.821, 0.8851], ["O", 0.9797, 0.3863, 0.7577], ["O", 0.4275, 0.0764, 0.6785], ["O", 0.1779, 0.3653, 0.6271], ["O", 0.7323, 0.4868, 0.9031], ["O", 0.1809, 0.8183, 0.9644], ["O", 0.0164, 0.9854, 0.6264], ["O", 0.0047, 0.0062, 0.9656], ["Ta", 0.1776, 0.6844, 0.9361], ["O", 0.4851, 0.5121, 0.964], ["O", 0.4718, 0.382, 0.681], ["O", 0.3242, 0.6673, 0.6265], ["Nb", 0.3813, 0.3539, 0.8209], ["O", 0.8945, 0.1091, 0.7833], ["O", 0.1458, 0.9133, 0.6746], ["Ta", 0.8642, 0.1918, 0.7503], ["Nb", 0.9827, 0.3275, 0.898], ["O", 0.8529, 0.6726, 0.6831], ["O", 0.7822, 0.7443, 0.792], ["Nb", 0.8193, 0.4934, 0.9375], ["O", 0.6119, 0.1364, 0.8023], ["O", 0.4695, 0.9959, 0.6291], ["O", 0.3328, 0.6931, 0.8573], ["O", 0.5172, 0.0254, 0.9645], ["O", 0.1573, 0.4893, 0.9175], ["O", 0.9325, 0.4444, 0.8753], ["O", 0.5348, 0.9886, 0.8623], ["Nb", 0.3154, 0.3292, 0.6562], ["Ta", 0.9643, 0.8466, 0.6577], ["O", 0.366, 0.8887, 0.8155], ["Ta", 0.9865, 0.4968, 0.7935], ["Ta", 0.307, 0.8891, 0.6595], ["O", 0.6976, 0.3738, 0.6933]]}, "structure_after_r2scan": {"lattice_angstrom": [[9.228, 5.328, 0.0], [-9.228, 5.328, 0.0], [0.0, 0.0, 46.235]], "sites_fractional": [["Si", 0.9998, 0.5011, 0.5913], ["Si", 0.1678, 0.8346, 0.5911], ["Si", 0.0038, 0.9986, 0.5917], ["Si", 0.1677, 0.3396, 0.5916], ["Si", 0.3313, 0.6672, 0.5909], ["Si", 0.3323, 0.1725, 0.5928], ["Si", 0.4984, 0.5031, 0.593], ["Si", 0.6638, 0.8324, 0.5922], ["Si", 0.4956, 0.0006, 0.594], ["Si", 0.666, 0.3309, 0.5942], ["Si", 0.8369, 0.672, 0.5928], ["Si", 0.8419, 0.1647, 0.5949], ["C", 0.1661, 0.6676, 0.578], ["C", 0.3335, 0.005, 0.5793], ["C", 0.1663, 0.1706, 0.579], ["C", 0.3344, 0.5027, 0.5779], ["C", 0.4984, 0.836, 0.5792], ["C", 0.5021, 0.3361, 0.58], ["C", 0.667, 0.6673, 0.5795], ["C", 0.834, 0.9975, 0.5798], ["C", 0.6696, 0.1648, 0.5816], ["C", 0.831, 0.5, 0.5803], ["C", 0.0021, 0.8332, 0.5777], ["C", 0.9989, 0.3335, 0.5789], ["Si", 0.1665, 0.6667, 0.5377], ["Si", 0.3335, 0.0013, 0.5384], ["Si", 0.1667, 0.1674, 0.5382], ["Si", 0.3336, 0.5004, 0.5378], ["Si", 0.4997, 0.8341, 0.5383], ["Si", 0.5006, 0.334, 0.5388], ["Si", 0.6666, 0.6665, 0.5385], ["Si", 0.8332, 0.9995, 0.5386], ["Si", 0.6675, 0.1659, 0.5394], ["Si", 0.8323, 0.4997, 0.5388], ["Si", 0.0002, 0.833, 0.5377], ["Si", 0.9994, 0.3327, 0.5382], ["C", 0.1667, 0.5, 0.5248], ["C", 0.3333, 0.8333, 0.5248], ["C", 0.1667, 1.0, 0.5248], ["C", 0.3333, 0.3333, 0.5248], ["C", 0.5, 0.6667, 0.5248], ["C", 0.5, 0.1667, 0.5248], ["C", 0.6667, 0.5, 0.5248], ["C", 0.8333, 0.8333, 0.5248], ["C", 0.6667, 1.0, 0.5248], ["C", 0.8333, 0.3333, 0.5248], ["C", 0.0, 0.6667, 0.5248], ["C", 0.0, 0.1667, 0.5248], ["Si", 0.1667, 0.5, 0.4838], ["Si", 0.3333, 0.8333, 0.4838], ["Si", 0.1667, 1.0, 0.4838], ["Si", 0.3333, 0.3333, 0.4838], ["Si", 0.5, 0.6667, 0.4838], ["Si", 0.5, 0.1667, 0.4838], ["Si", 0.6667, 0.5, 0.4838], ["Si", 0.8333, 0.8333, 0.4838], ["Si", 0.6667, 1.0, 0.4838], ["Si", 0.8333, 0.3333, 0.4838], ["Si", 0.0, 0.6667, 0.4838], ["Si", 0.0, 0.1667, 0.4838], ["C", 0.1667, 0.6667, 0.4702], ["C", 0.3333, 0.0, 0.4702], ["C", 0.1667, 0.1667, 0.4702], ["C", 0.3333, 0.5, 0.4702], ["C", 0.5, 0.8333, 0.4702], ["C", 0.5, 0.3333, 0.4702], ["C", 0.6667, 0.6667, 0.4702], ["C", 0.8333, 0.0, 0.4702], ["C", 0.6667, 0.1667, 0.4702], ["C", 0.8333, 0.5, 0.4702], ["C", 0.0, 0.8333, 0.4702], ["C", 0.0, 0.3333, 0.4702], ["Si", 0.1667, 0.6667, 0.4293], ["Si", 0.3333, 0.0, 0.4293], ["Si", 0.1667, 0.1667, 0.4293], ["Si", 0.3333, 0.5, 0.4293], ["Si", 0.5, 0.8333, 0.4293], ["Si", 0.5, 0.3333, 0.4293], ["Si", 0.6667, 0.6667, 0.4293], ["Si", 0.8333, 0.0, 0.4293], ["Si", 0.6667, 0.1667, 0.4293], ["Si", 0.8333, 0.5, 0.4293], ["Si", 0.0, 0.8333, 0.4293], ["Si", 0.0, 0.3333, 0.4293], ["C", 1.0, 0.5, 0.4158], ["C", 0.1667, 0.8333, 0.4158], ["C", 0.0, 0.0, 0.4158], ["C", 0.1667, 0.3333, 0.4158], ["C", 0.3333, 0.6667, 0.4158], ["C", 0.3333, 0.1667, 0.4158], ["C", 0.5, 0.5, 0.4158], ["C", 0.6667, 0.8333, 0.4158], ["C", 0.5, 1.0, 0.4158], ["C", 0.6667, 0.3333, 0.4158], ["C", 0.8333, 0.6667, 0.4158], ["C", 0.8333, 0.1667, 0.4158], ["Si", 1.0, 0.5, 0.3749], ["Si", 0.1667, 0.8333, 0.3749], ["Si", 0.0, 0.0, 0.3749], ["Si", 0.1667, 0.3333, 0.3749], ["Si", 0.3333, 0.6667, 0.3749], ["Si", 0.3333, 0.1667, 0.3749], ["Si", 0.5, 0.5, 0.3749], ["Si", 0.6667, 0.8333, 0.3749], ["Si", 0.5, 1.0, 0.3749], ["Si", 0.6667, 0.3333, 0.3749], ["Si", 0.8333, 0.6667, 0.3749], ["Si", 0.8333, 0.1667, 0.3749], ["C", 0.1667, 0.6667, 0.3612], ["C", 0.3333, 0.0, 0.3612], ["C", 0.1667, 0.1667, 0.3612], ["C", 0.3333, 0.5, 0.3612], ["C", 0.5, 0.8333, 0.3612], ["C", 0.5, 0.3333, 0.3612], ["C", 0.6667, 0.6667, 0.3612], ["C", 0.8333, 0.0, 0.3612], ["C", 0.6667, 0.1667, 0.3612], ["C", 0.8333, 0.5, 0.3612], ["C", 0.0, 0.8333, 0.3612], ["C", 0.0, 0.3333, 0.3612], ["H", 0.1667, 0.6667, 0.3381], ["H", 0.3333, 0.0, 0.3381], ["H", 0.1667, 0.1667, 0.3381], ["H", 0.3333, 0.5, 0.3381], ["H", 0.5, 0.8333, 0.3381], ["H", 0.5, 0.3333, 0.3381], ["H", 0.6667, 0.6667, 0.3381], ["H", 0.8333, 0.0, 0.3381], ["H", 0.6667, 0.1667, 0.3381], ["H", 0.8333, 0.5, 0.3381], ["H", 0.0, 0.8333, 0.3381], ["H", 0.0, 0.3333, 0.3381], ["Si", 0.9975, 0.499, 0.0], ["Si", 0.1694, 0.8283, 0.999], ["Si", 0.9991, 0.9971, 0.0016], ["Si", 0.1675, 0.3291, 0.0007], ["Si", 0.3284, 0.6595, 0.0001], ["Si", 0.3303, 0.1642, 0.0002], ["Si", 0.497, 0.4997, 0.9996], ["Si", 0.6672, 0.8376, 0.9998], ["Si", 0.5005, 0.0006, 0.0001], ["Si", 0.6693, 0.3343, 0.9996], ["Si", 0.831, 0.6651, 0.0001], ["Si", 0.8354, 0.1656, 0.0016], ["C", 0.1653, 0.6629, 0.0139], ["C", 0.3332, 0.9982, 0.0129], ["C", 0.1651, 0.1637, 0.0149], ["C", 0.3321, 0.4974, 0.0142], ["C", 0.4965, 0.8305, 0.0127], ["C", 0.5003, 0.3329, 0.0123], ["C", 0.6655, 0.668, 0.0124], ["C", 0.8338, 0.9986, 0.0147], ["C", 0.6672, 0.1669, 0.0137], ["C", 0.8326, 0.5001, 0.014], ["C", 0.0011, 0.8298, 0.0127], ["C", 0.0014, 0.3338, 0.0132], ["Si", 0.1663, 0.6658, 0.0544], ["Si", 0.3332, 0.9994, 0.0541], ["Si", 0.1663, 0.1663, 0.0549], ["Si", 0.333, 0.4995, 0.0546], ["Si", 0.499, 0.8326, 0.0541], ["Si", 0.5001, 0.3333, 0.0539], ["Si", 0.6663, 0.667, 0.054], ["Si", 0.8333, 0.9996, 0.0549], ["Si", 0.6665, 0.1669, 0.0544], ["Si", 0.8333, 0.5001, 0.0545], ["Si", 0.0004, 0.8323, 0.0541], ["Si", 0.0005, 0.3338, 0.0543], ["C", 0.1667, 0.5, 0.068], ["C", 0.3333, 0.8333, 0.068], ["C", 0.1667, 1.0, 0.068], ["C", 0.3333, 0.3333, 0.068], ["C", 0.5, 0.6667, 0.068], ["C", 0.5, 0.1667, 0.068], ["C", 0.6667, 0.5, 0.068], ["C", 0.8333, 0.8333, 0.068], ["C", 0.6667, 1.0, 0.068], ["C", 0.8333, 0.3333, 0.068], ["C", 0.0, 0.6667, 0.068], ["C", 0.0, 0.1667, 0.068], ["Si", 0.1667, 0.5, 0.1089], ["Si", 0.3333, 0.8333, 0.1089], ["Si", 0.1667, 1.0, 0.1089], ["Si", 0.3333, 0.3333, 0.1089], ["Si", 0.5, 0.6667, 0.1089], ["Si", 0.5, 0.1667, 0.1089], ["Si", 0.6667, 0.5, 0.1089], ["Si", 0.8333, 0.8333, 0.1089], ["Si", 0.6667, 1.0, 0.1089], ["Si", 0.8333, 0.3333, 0.1089], ["Si", 0.0, 0.6667, 0.1089], ["Si", 0.0, 0.1667, 0.1089], ["C", 0.1667, 0.6667, 0.1226], ["C", 0.3333, 0.0, 0.1226], ["C", 0.1667, 0.1667, 0.1226], ["C", 0.3333, 0.5, 0.1226], ["C", 0.5, 0.8333, 0.1226], ["C", 0.5, 0.3333, 0.1226], ["C", 0.6667, 0.6667, 0.1226], ["C", 0.8333, 0.0, 0.1226], ["C", 0.6667, 0.1667, 0.1226], ["C", 0.8333, 0.5, 0.1226], ["C", 0.0, 0.8333, 0.1226], ["C", 0.0, 0.3333, 0.1226], ["Si", 0.1667, 0.6667, 0.1634], ["Si", 0.3333, 0.0, 0.1634], ["Si", 0.1667, 0.1667, 0.1634], ["Si", 0.3333, 0.5, 0.1634], ["Si", 0.5, 0.8333, 0.1634], ["Si", 0.5, 0.3333, 0.1634], ["Si", 0.6667, 0.6667, 0.1634], ["Si", 0.8333, 0.0, 0.1634], ["Si", 0.6667, 0.1667, 0.1634], ["Si", 0.8333, 0.5, 0.1634], ["Si", 0.0, 0.8333, 0.1634], ["Si", 0.0, 0.3333, 0.1634], ["C", 1.0, 0.5, 0.1769], ["C", 0.1667, 0.8333, 0.1769], ["C", 0.0, 0.0, 0.1769], ["C", 0.1667, 0.3333, 0.1769], ["C", 0.3333, 0.6667, 0.1769], ["C", 0.3333, 0.1667, 0.1769], ["C", 0.5, 0.5, 0.1769], ["C", 0.6667, 0.8333, 0.1769], ["C", 0.5, 1.0, 0.1769], ["C", 0.6667, 0.3333, 0.1769], ["C", 0.8333, 0.6667, 0.1769], ["C", 0.8333, 0.1667, 0.1769], ["Si", 1.0, 0.5, 0.2178], ["Si", 0.1667, 0.8333, 0.2178], ["Si", 0.0, 0.0, 0.2178], ["Si", 0.1667, 0.3333, 0.2178], ["Si", 0.3333, 0.6667, 0.2178], ["Si", 0.3333, 0.1667, 0.2178], ["Si", 0.5, 0.5, 0.2178], ["Si", 0.6667, 0.8333, 0.2178], ["Si", 0.5, 1.0, 0.2178], ["Si", 0.6667, 0.3333, 0.2178], ["Si", 0.8333, 0.6667, 0.2178], ["Si", 0.8333, 0.1667, 0.2178], ["C", 0.1667, 0.6667, 0.2315], ["C", 0.3333, 0.0, 0.2315], ["C", 0.1667, 0.1667, 0.2315], ["C", 0.3333, 0.5, 0.2315], ["C", 0.5, 0.8333, 0.2315], ["C", 0.5, 0.3333, 0.2315], ["C", 0.6667, 0.6667, 0.2315], ["C", 0.8333, 0.0, 0.2315], ["C", 0.6667, 0.1667, 0.2315], ["C", 0.8333, 0.5, 0.2315], ["C", 0.0, 0.8333, 0.2315], ["C", 0.0, 0.3333, 0.2315], ["H", 0.1667, 0.6667, 0.2546], ["H", 0.3333, 0.0, 0.2546], ["H", 0.1667, 0.1667, 0.2546], ["H", 0.3333, 0.5, 0.2546], ["H", 0.5, 0.8333, 0.2546], ["H", 0.5, 0.3333, 0.2546], ["H", 0.6667, 0.6667, 0.2546], ["H", 0.8333, 0.0, 0.2546], ["H", 0.6667, 0.1667, 0.2546], ["H", 0.8333, 0.5, 0.2546], ["H", 0.0, 0.8333, 0.2546], ["H", 0.0, 0.3333, 0.2546], ["O", 0.8843, 0.9444, 0.6729], ["O", 0.1447, 0.171, 0.8192], ["Ta", 0.5076, 0.154, 0.7696], ["O", 0.0033, 0.6436, 0.9193], ["O", 0.3913, 0.3334, 0.8609], ["O", 0.1656, 0.6057, 0.7924], ["Nb", 0.68, 0.5353, 0.6944], ["O", 0.5517, 0.4824, 0.8081], ["O", 0.6388, 0.2914, 0.8518], ["O", 0.8169, 0.4781, 0.7753], ["Ta", 0.61, 0.2054, 0.6655], ["O", 0.8789, 0.158, 0.6296], ["O", 0.2979, 0.4609, 0.8149], ["O", 0.8345, 0.1582, 0.9664], ["Nb", 0.3344, 0.6584, 0.8175], ["Nb", 0.499, 0.6963, 0.6552], ["O", 0.1378, 0.2038, 0.6726], ["O", 0.0328, 0.1783, 0.9185], ["O", 0.3274, 0.0552, 0.8584], ["O", 0.4536, 0.8227, 0.6729], ["O", 0.3572, 0.0078, 0.7549], ["Ta", 0.9564, 0.1246, 0.8221], ["O", 0.6921, 0.3531, 0.9641], ["Nb", 0.6741, 0.5244, 0.7722], ["O", 0.915, 0.5191, 0.829], ["O", 0.6091, 0.6606, 0.681], ["Nb", 0.6753, 0.0254, 0.9428], ["O", 0.7563, 0.6196, 0.8498], ["O", 0.7881, 0.1952, 0.9147], ["O", 0.9597, 0.3042, 0.814], ["Ta", 0.6919, 0.7243, 0.8272], ["O", 0.1805, 0.3196, 0.9654], ["O", 0.1738, 0.8347, 0.6266], ["O", 0.673, 0.8693, 0.9648], ["O", 0.3068, 0.6334, 0.9643], ["O", 0.008, 0.3553, 0.6767], ["O", 0.5269, 0.7318, 0.807], ["O", 0.6342, 0.9104, 0.9102], ["O", 0.6411, 0.8187, 0.6276], ["O", 0.4808, 0.509, 0.6284], ["Ta", 0.1416, 0.5095, 0.6551], ["O", 0.9902, 0.5082, 0.9643], ["O", 0.8364, 0.9212, 0.8307], ["O", 0.5062, 0.1772, 0.9086], ["O", 0.3313, 0.1965, 0.6282], ["O", 0.1905, 0.0342, 0.9115], ["Ta", 0.3631, 0.176, 0.8908], ["O", 0.5891, 0.7293, 0.8614], ["O", 0.1795, 0.6806, 0.6734], ["O", 0.6676, 0.1523, 0.747], ["O", 0.3188, 0.5112, 0.6704], ["O", 0.8997, 0.129, 0.7135], ["O", 0.4064, 0.1813, 0.8065], ["Nb", 0.9204, 0.1418, 0.6711], ["Ta", 0.7851, 0.462, 0.8626], ["O", 0.3211, 0.3129, 0.9176], ["O", 0.0112, 0.5036, 0.6264], ["O", 0.8204, 0.6549, 0.9639], ["Nb", 0.4622, 0.0345, 0.8336], ["O", 0.9511, 0.181, 0.8625], ["O", 0.6845, 0.5858, 0.7326], ["Nb", 0.3367, 0.4787, 0.9361], ["O", 0.8549, 0.6955, 0.6277], ["Nb", 0.1486, 0.1271, 0.9408], ["O", 0.3093, 0.154, 0.9655], ["O", 0.5228, 0.3358, 0.7589], ["O", 0.4474, 0.6191, 0.9108], ["O", 0.6577, 0.3129, 0.6299], ["O", 0.3206, 0.7814, 0.9097], ["O", 0.7219, 0.1254, 0.673], ["Ta", 0.4807, 0.7858, 0.8843], ["O", 0.9676, 0.3607, 0.7579], ["O", 0.4272, 0.0658, 0.6796], ["O", 0.1784, 0.3636, 0.6269], ["O", 0.7307, 0.4828, 0.9046], ["O", 0.1828, 0.8091, 0.9641], ["O", 0.0228, 0.9869, 0.6262], ["O", 0.0027, 0.9972, 0.9661], ["Ta", 0.1749, 0.669, 0.9355], ["O", 0.4813, 0.5055, 0.9644], ["O", 0.4754, 0.3729, 0.6793], ["O", 0.3243, 0.6663, 0.6267], ["Nb", 0.3626, 0.3231, 0.8222], ["O", 0.8807, 0.0811, 0.7814], ["O", 0.1503, 0.9093, 0.6756], ["Ta", 0.8486, 0.1698, 0.7494], ["Nb", 0.9632, 0.2845, 0.8966], ["O", 0.8628, 0.6701, 0.6824], ["O", 0.7623, 0.7121, 0.7886], ["Nb", 0.8224, 0.5151, 0.9397], ["O", 0.5976, 0.1093, 0.8028], ["O", 0.4719, 0.9985, 0.6296], ["O", 0.3153, 0.6608, 0.8569], ["O", 0.518, 0.0107, 0.9641], ["O", 0.1514, 0.4758, 0.9201], ["O", 0.9332, 0.4304, 0.8806], ["O", 0.5318, 0.9595, 0.8622], ["Nb", 0.3162, 0.3256, 0.6557], ["Ta", 0.973, 0.8449, 0.6565], ["O", 0.3477, 0.8584, 0.817], ["Ta", 0.9736, 0.465, 0.7955], ["Ta", 0.3077, 0.8818, 0.6597], ["O", 0.7011, 0.3634, 0.6912]]}, "definitions": "The barrier for holes is the channel's valence edge less the insulator's, and that for electrons is the insulator's conduction edge less the channel's. By our own rule, the glass's valence edge passes over one filled level for every 20 anions, which in oxides usually puts it 0.2 to 0.7 eV under the highest, and with nitrogen can put it further. Its conduction edge passes over up to as many empty levels that are spread over fewer than ten atoms.", "run_times": ["r²SCAN and HSE06 on the channel's crystal (8 atoms): 8 s on 16 vCPUs (Intel Xeon).", "melt, quench and vibrations of the glass with PET-MAD, 6 runs (98 atoms): 1,525 to 1,622 s each on 4 vCPUs (AMD EPYC).", "r²SCAN relaxation of the glass in the DFT code, 6 runs (98 atoms): 204 to 607 s each on 16 vCPUs (AMD EPYC, Intel Xeon).", "levels of the glass in the DFT code, once with HSE06 and twice with dielectric-dependent PBE0, 6 runs (98 atoms): 235 to 574 s each on 16 vCPUs (AMD EPYC, Intel Xeon).", "melt and quench of the insulator on the channel with PET-MAD, 10 runs (271 atoms): 747 to 1,619 s each on 16 vCPUs (AMD EPYC, Intel Xeon).", "r²SCAN relaxation of the stack in the DFT code, 10 runs (367 atoms): 195 to 731 s each on 16 vCPUs (AMD EPYC, Intel Xeon)."]}